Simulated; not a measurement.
{"formula": "MgZn4S5", "space_group": "P3m1", "property": "refractive index and optical absorption", "method": {"name": "r²SCAN by independent particles, moved to HSE06's gap, without excitons, local fields, phonons or spin–orbit coupling", "program": "dft", "known_error": "In our tests on 54 crystals with direct gaps over 1.2 eV, it missed the refractive index measured below the gap by 3% on average, while Abbe numbers were about a quarter too high, and absorption near the edge was often only half the measured."}, "notes": ["The onsets share the error of HSE06's gap. In our tests on 150 semiconductors to which it gave 1 to 4 eV, HSE06 missed the measured gap by 0.3 eV on average, and was up to about 1 eV too narrow in ionic ones.", "The remaining notes are on the crystal's structure and ground state.", "The gap in r²SCAN is typically 20 to 30% too narrow, by our tests."], "structure": {"cell": {"a": 3.844, "c": 31.549}, "sites": [["Mg", "1a", 0, 0, 0], ["Mg", "1a", 0, 0, 0.2048], ["Zn", "1a", 0, 0, 0.4055], ["Zn", "1a", 0, 0, 0.6023], ["Zn", "1a", 0, 0, 0.7991], ["Zn", "1b", "1/3", "2/3", 0.1022], ["Zn", "1b", "1/3", "2/3", 0.3071], ["Zn", "1b", "1/3", "2/3", 0.5039], ["Zn", "1b", "1/3", "2/3", 0.7007], ["Zn", "1b", "1/3", "2/3", 0.8974], ["S", "1a", 0, 0, 0.1269], ["S", "1a", 0, 0, 0.3313], ["S", "1a", 0, 0, 0.5281], ["S", "1a", 0, 0, 0.725], ["S", "1a", 0, 0, 0.9221], ["S", "1b", "1/3", "2/3", 0.0283], ["S", "1b", "1/3", "2/3", 0.2331], ["S", "1b", "1/3", "2/3", 0.4297], ["S", "1b", "1/3", "2/3", 0.6266], ["S", "1b", "1/3", "2/3", 0.8233]], "relaxed_in": "r²SCAN", "starting_structure": "a calculated one from the Alexandria database"}, "values": {"refractive_index_at_long_wavelengths": 2.22, "electronic_permittivity": 4.91, "refractive_index_at_589_nm": 2.3, "refractive_index_at_589_nm_by_polarisation": {"across c": 2.29, "along c": 2.3}, "birefringence_at_long_wavelengths": 0.008, "birefringence_at_589_nm": 0.008, "abbe_number": 21, "onset_of_direct_absorption_at_1_per_μm_eV": 3.52, "onset_above_band_gap_eV": 0.07, "onset_of_direct_absorption_at_10_per_μm_eV": 4.79, "direct_absorption_at_589_nm_per_μm": 0, "efficiency_of_an_ideal_solar_cell_0.5_μm_thick_by_direct_absorption_percent": 1.2}, "ground_state": {"method": "r²SCAN", "program": "dft", "energy_above_hull_meV_per_atom": 18, "magnetic_order": "none"}, "notes_on_the_results": {"notes": ["Every transition is moved up by 0.64 eV, which makes the least direct gap 3.45 eV, as in HSE06. That is also its band gap.", "The transition across r²SCAN's least direct gap, at Γ, is allowed: its Kane energy 2|p|²/m is 4.77 eV, as a mean over polarisations (7.2 across c and 0.00 along c). That is summed over the 2 transitions within about 0.03 eV of the lowest. Another strong transition lies only 0.12 eV higher, and isn't counted.", "Some polarisation reaches 1 per μm at 3.49 eV, and at 3.59 eV all of them do, a spread of 0.10 eV. By axis, it is first reached at 3.49 eV across c and 3.59 eV along c.", "Up to 10 eV, the mean ε₂, smoothed, has peaks of 9.4 at 6.9 eV and 9.5 at 8.0 eV."]}, "run_times": {"this_property": ["HSE06 single point (20 atoms, 36 k-points): 25 s on 16 vCPUs (AMD EPYC).", "r²SCAN single point with independent-particle optics, 2 runs (20 atoms, 64 k-points): 18 s (1 k-point for the optics, 37 empty bands) and 11 min (78 empty bands) on 4 vCPUs (AMD EPYC).", "Together these used 51 vCPU-minutes."]}}